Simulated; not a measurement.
{"formula": "K2ZrF6", "space_group": "Cmcm", "property": "Bader charges", "method": {"name": "r²SCAN, with Bader's analysis of the density", "program": "our DFT code", "known_error": "In our tests on over 100 crystals, our DFT code's and VASP's mean charges of an element differed by 0.01 e in the median, and by about 0.3 e at most, in perchlorates, where our DFT code's match a calculation with all the electrons."}, "notes": ["A Bader charge is not an oxidation state: in a salt it's usually smaller, and in an alloy it also counts how the atoms share the space.", "Our own script averages the atoms' charges, and gives any maximum of the density on a bond between two like atoms of a non-metal or metalloid to those atoms.", "The remaining notes are on the crystal's structure and ground state.", "A measured crystal that otherwise matches it is reported with a distortion to a lower symmetry, which the calculated one lacks.", "The gap of a halide in r²SCAN is typically 25 to 35% too narrow, by our tests."], "values": {"mean_charges_e": {"K": 0.9, "Zr": 2.88, "F": -0.78}, "mean_basin_volumes_Å3": {"K": 18.2, "Zr": 9.3, "F": 14.0}}, "structure": {"cell": {"a": 6.569, "b": 11.459, "c": 6.872}, "sites": [["K", "8f", 0, 0.1553, -0.0001], ["Zr", "4c", 0, 0.5521, 0.25], ["F", "8f", 0, 0.3996, 0.0476], ["F", "8g", 0.1905, 0.6995, 0.25], ["F", "8g", 0.2071, 0.9917, 0.25]], "relaxed_in": "r²SCAN", "starting_structure": "a calculated one from the Materials Project"}, "ground_state": {"method": "r²SCAN", "program": "our DFT code", "energy_above_hull_meV_per_atom": 0, "magnetic_order": "none"}, "run_times": {"this_property": ["Our DFT code, r²SCAN single point with Bader charges (18 atoms, 144 k-points): 21 s on 4 vCPUs (AMD EPYC)."]}}